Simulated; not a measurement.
{"film": "amorphous InGaZnO₄ (cooled at 270 K/ps)", "defect": "one added H", "method": "Plane-wave PAW DFT in VASP 6.6.1, with the potentials In_d, Ga_d_GW, Zn, O and H, at 450 eV, in a periodic amorphous cell of about 72 metal atoms, made self-consistent at the one k-point (¼, ¼, ¼). Each run begins with a rough one in PBEsol, which in a charged cell gives a BRMIX warning, as it starts from neutral atoms. Every run is a single point at a structure that r²SCAN relaxed in our DFT code, in a cell that a learned potential had quenched. A defect's structure is a minimum from a search about one site. It needn't be the lowest there, nor its charge the stable one. The cell has one defect for about 100 O, and a uniform background cancels any charge. Its O are matched to the perfect film's by the least movement, which also names any vacant site, and a distance from the defect is from the nearest of that site and its H. r²SCAN and LAK are meta-GGAs, and HSE06 is a screened hybrid. A quadrupole coupling, as NMR sees it, is C_Q = eQV_zz/h, where V_zz is the largest principal value in size of the electric field gradient at the nucleus, with the atoms at rest and no spin. η is that tensor's asymmetry, from 0 to 1, and near 1 the sign of C_Q means little. Q is 2.85783 for ²H, −25.58 for ¹⁷O, 772 for ¹¹⁵In, 107 for ⁷¹Ga and 122 for ⁶⁷Zn, in mb (Pyykkö, Mol. Phys. 116, 1328, 2018), the last good to 8%. The cores are frozen, so their polarisation is left out. The atoms described are any H, any hydroxyl's O, the nearest metal to any H on metal and, where electrons are trapped, the nearby metal or pair of metals whose spheres gain most s electrons in r²SCAN. Beside an H, those must also match the metals that hold the electrons in our DFT code. If that leaves no O or no metal, the most changed one is added, which is that within 4 Å whose 1s level the defect moves most, up or down. In, Ga and Zn count as bonded to O within 2.65, 2.35 and 2.5 Å, and to H within 2.45, 2.2 and 2.25, and H to O within 1.3.", "film's_making": "The film is modelled by 8 cubic, periodic and stoichiometric cells of 168 atoms, with no surface and no hydrogen of their own. A learned potential cooled each from a melt, at 270 K/ps from 1,900 to 700 K, at no pressure. r²SCAN relaxed the cells to zero pressure, though a cube keeps a shear stress of about 1 GPa, and aged them: it put a vacancy (neutral, and +2) or a proton at each O, or a hydride beside each metal atom, relaxed, undid that and relaxed again, and kept any form that was over 0.04 eV lower with no O–O or metal–metal bond. A wider search can still find lower ones. A sputtered or ALD film isn't made so, and its structure may differ.", "known_errors": "Against PySCF's r²SCAN with all electrons in 11 small molecules, the gradients at In, Ga and Zn were on average 10 to 12% too small with the usual potentials, and 2 to 4% with semicore ones, which free the next s and p shells. With either they were about 4% too small at O, and 3% too large at H. In four cells of amorphous InGaZnO₄, semicore potentials raised In's by 10%, Ga's by 9% and Zn's by 4%. No value here is corrected for that. In five defects' cells with the usual potentials, a cutoff of 600 eV or four k-points moved an element's in r²SCAN by under 1% on average. No larger cell was tried, and no second code has repeated a film.", "lab_check": "Against seven measured couplings of Zn, Ga and O in crystalline oxides and hydroxides, r²SCAN's median miss was 20%, which misses our bar of 15%, LAK's 20% and HSE06's 18%. r²SCAN's were 20 to 26% too small at three Ga, 43% at the one Zn, and up to 17% too large at three O. With semicore potentials, which we tried afterwards, its median miss was 18%. We found none at In or H, or in a film.", "series": "Quadrupole couplings: added H atoms in amorphous InGaZnO₄ (cooled at 270 K/ps)", "cell": {"name": "cell 2, site 133", "atoms_with_no_defect": "In24 Ga24 Zn24 O96", "side_Å": 13.05, "film's_density_g/cm³": 5.75}, "charge": "−1", "hydrogen_is": "H on metal", "atoms_within_4_Å_of_the_defect_or_described_below,_by_their_numbers_in_this_cell,_xyz_in_Å": "H 168: 0.00 0.00 0.00; Zn 56: 1.17 -0.20 -1.18; Zn 61: 0.98 0.24 1.39; Zn 50: -0.93 -1.83 1.28; O 115: -1.26 0.00 2.12; Zn 51: -0.37 2.48 -0.19; O 166: 2.50 -0.59 0.40; O 133: 0.21 1.74 -1.94; O 127: -0.48 -1.05 -2.38; O 81: 1.04 2.26 1.26; O 90: -2.47 -1.35 0.06; O 97: 0.14 -2.87 0.00; Zn 60: -2.81 0.36 0.88; Ga 46: -0.81 0.66 -3.03; O 77: -2.20 2.32 0.34; O 105: 1.33 -0.40 3.13; In 2: -1.49 -2.77 -1.43; O 143: 2.44 0.10 -2.53; Zn 64: 3.11 -2.21 -0.39", "about_this_form": ["This form came from a search for H on metal, which usually isn't the lowest at this charge: in r²SCAN a hydroxyl beside a metal–metal bond is often lower."], "nuclei": [{"nucleus": "²H of atom 168", "is": "an H on metal", "neighbours_(and_how_many_O_each_metal_has)": "Zn at 1.67 Å (4 O), Zn at 1.71 Å (4 O); nearest O at 2.46 and 2.60 Å", "C_Q_MHz": {"r²SCAN": -0.036, "LAK": -0.037, "HSE06": -0.037}, "η": {"r²SCAN": 0.92, "LAK": 0.92, "HSE06": 0.91}}, {"nucleus": "¹⁷O of atom 166", "is": "the most changed O within 4 Å", "neighbours_(and_how_many_O_each_metal_has)": "Zn at 1.90 Å (4 O), Zn at 2.00 Å (4 O), Zn at 2.02 Å (5 O), Zn at 2.10 Å (4 O)", "from_the_defect_Å": 2.6, "in_the_perfect_film": "Zn at 1.91 Å (4 O), Zn at 1.92 Å (4 O), Zn at 1.97 Å (4 O), Zn at 2.08 Å (4 O)", "moved_from_there_Å": 0.43, "in_the_perfect_film_in_r²SCAN": {"C_Q_MHz": 2.89, "η": 0.47}, "C_Q_MHz": {"r²SCAN": 4.35, "LAK": 4.14, "HSE06": 4.53}, "η": {"r²SCAN": 0.34, "LAK": 0.37, "HSE06": 0.33}}, {"nucleus": "⁶⁷Zn of atom 56", "is": "the nearest metal to an H on metal", "neighbours": "O at 1.87, 2.10, 2.21 and 2.30 Å; H at 1.67 Å; nearest metal Zn at 2.62 Å", "from_the_defect_Å": 1.67, "in_the_perfect_film": "O at 1.89, 1.92, 2.03 and 2.14 Å; nearest metal Zn at 2.71 Å", "moved_from_there_Å": 0.43, "in_the_perfect_film_in_r²SCAN": {"C_Q_MHz": 25.8, "η": 0.44}, "C_Q_MHz": {"r²SCAN": -35.8, "LAK": -36.8, "HSE06": -37.6}, "η": {"r²SCAN": 0.97, "LAK": 0.97, "HSE06": 0.94}}], "other_atoms_within_4_Å": {"columns": "the atom (and its neighbours), its distance from the defect in Å, C_Q in MHz in the perfect film in r²SCAN, the same here in r²SCAN, LAK and HSE06, and η here in r²SCAN", "rows": ["Zn 61 (4 O and 1 H, was 4 O) 1.71 20.5 -20.6 -21.2 -21.7 0.98", "Zn 50 (4 O) 2.42 25.8 30.1 30.9 30.4 0.24", "O 115 (GaZn3, was GaZn2) 2.46 3.52 -3.61 -3.45 -3.76 0.66", "Zn 51 (4 O) 2.52 -19.5 18.2 18.6 18.6 0.88", "O 133 (InGaZn2) 2.62 -1.28 3.70 3.54 3.88 0.35", "O 127 (InGa2Zn) 2.65 1.78 -2.35 -2.27 -2.43 0.45", "O 81 (InGaZn2) 2.79 3.12 2.13 1.93 2.31 0.79", "O 90 (InGaZn2) 2.82 3.57 3.62 3.38 3.77 0.47", "O 97 (InGaZn, was InGaZn2) 2.88 -2.37 -4.44 -4.22 -4.59 0.82", "Zn 60 (5 O, was 4 O) 2.97 23.2 -24.9 -25.2 -26.0 0.93", "Ga 46 (4 O) 3.21 23.5 20.1 20.1 20.8 0.76", "O 77 (InGaZn2) 3.22 2.81 3.23 3.06 3.37 0.95", "O 105 (In2Zn) 3.43 5.65 5.55 5.16 5.79 0.30", "In 2 (6 O) 3.46 -240 -202 -199 -213 0.59", "O 143 (InZn2) 3.51 1.73 4.91 4.66 5.06 0.38", "Zn 64 (4 O) 3.83 24.7 24.5 25.0 25.1 0.72"]}, "run_times": ["r²SCAN ground state, with core levels and field gradients, in VASP, 2 runs (168 to 169 atoms): 692 to 799 s each on 16 vCPUs (AMD EPYC).", "LAK ground state, with core levels and field gradients, in VASP (169 atoms): 608 s on 16 vCPUs (AMD EPYC).", "HSE06 ground state, with core levels and field gradients, in VASP (169 atoms): 3,058 s on 16 vCPUs (AMD EPYC)."]}